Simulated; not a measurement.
{"formula": "YSiF7", "space_group": "P2_1", "property": "Seebeck coefficient against doping and temperature", "of": {"carriers": "electrons"}, "method": {"name": "Boltzmann equation at a constant relaxation time, on r²SCAN's bands with spin–orbit coupling", "program": "The DFT code and BoltzTraP2 26.3.1", "known_error": "In our only tests with gaps over 1 eV in r²SCAN, on three oxides and TiCoSb, whose gaps reach 2.2 eV, it fell short of all 14 measured coefficients, typically by a third."}, "notes": ["BoltzTraP2 interpolated the bands from 56 k-points that symmetry leaves distinct, and misses further points near the edges by about 1 meV.", "Each mass is that of one parabolic band with as many electrons and the same conductivity or Seebeck coefficient.", "While one sign of carrier conducts, the coefficient depends on how the relaxation time changes with energy, and not on its length. The second set of values has scattering in proportion to the density of states, which in doped crystals missed measurements by more, nearly always falling short, and sometimes had the wrong sign.", "Doping only moves the Fermi level in the static crystal's bands, which is crude at 10²¹ per cm³. Phonon drag and polarons are left out, and whether the crystal can be so doped or so heated isn't calculated.", "The remaining notes are on the crystal's structure and ground state.", "The gap of a halide in r²SCAN is typically 25 to 35% too narrow, by our tests."], "caution": "Some of these results are doubtful; see the notes after them.", "values": {"net_doping_per_cm3": [1e+18, 1e+19, 1e+20, 1e+21], "seebeck_coefficient_microvolt_per_K": {"300 K": [-719, -521, -323, -131], "600 K": [-777, -579, -380, -182], "900 K": [-802, -604, -405, -204]}, "seebeck_coefficient_with_scattering_by_density_of_states_microvolt_per_K": {"300 K": [-688, -489, -292, -99], "600 K": [-746, -548, -350, -150], "900 K": [-781, -582, -384, -184]}, "seebeck_coefficient_by_axis_microvolt_per_K": {"best conducting": {"300 K": [-725, -527, -329, -135], "600 K": [-774, -575, -376, -176], "900 K": [-795, -596, -398, -196]}, "second": {"300 K": [-706, -508, -310, -118], "600 K": [-783, -585, -387, -194], "900 K": [-816, -617, -419, -221]}, "third": {"300 K": [-732, -534, -340, -184], "600 K": [-811, -613, -415, -217], "900 K": [-825, -627, -429, -227]}}, "conductivity_over_relaxation_time_1e18_per_ohm_m_s": {"300 K": [0.0038, 0.038, 0.38, 3.3], "600 K": [0.0025, 0.025, 0.25, 2.2], "900 K": [0.0017, 0.017, 0.17, 1.5]}, "conductivity_over_relaxation_time_by_axis_1e18_per_ohm_m_s": {"best conducting": {"300 K": [0.0078, 0.078, 0.77, 7.0], "600 K": [0.0051, 0.051, 0.51, 4.5], "900 K": [0.0034, 0.034, 0.33, 3.0]}, "second": {"300 K": [0.0035, 0.035, 0.34, 2.8], "600 K": [0.0022, 0.022, 0.22, 1.9], "900 K": [0.0016, 0.016, 0.15, 1.4]}, "third": {"300 K": [0.00019, 0.0019, 0.019, 0.17], "600 K": [0.00016, 0.0016, 0.016, 0.16], "900 K": [0.00012, 0.0012, 0.012, 0.12]}}, "fermi_level_above_the_conduction_band_bottom_eV": {"300 K": [-0.16, -0.1, -0.04, 0.03], "600 K": [-0.38, -0.26, -0.14, -0.01], "900 K": [-0.62, -0.44, -0.26, -0.07]}, "conductivity_mass_in_electron_masses": {"300 K": [7.4, 7.4, 7.5, 8.5], "600 K": [11, 11, 11, 13], "900 K": [17, 17, 17, 19]}, "seebeck_mass_in_electron_masses": {"300 K": [5.8, 5.7, 5.7, 5.1], "600 K": [4.5, 4.5, 4.5, 4.1], "900 K": [3.6, 3.6, 3.6, 3.3]}, "highest_power_factor_over_relaxation_time_1e10_W_per_m_K2_s": {"300 K": 6.3, "600 K": 7.3, "900 K": 6.3}, "doping_at_that_power_factor_per_cm3": {"300 K": 6e+20, "600 K": 9e+20, "900 K": 1e+21}, "seebeck_coefficient_at_that_power_factor_microvolt_per_K": {"300 K": -177, "600 K": -195, "900 K": -204}, "gap_of_these_bands_eV": 8.57}, "structure": {"cell": {"a": 5.729, "b": 5.166, "c": 7.67, "beta": 101.69}, "sites": [["Y", "2a", 0.1661, 0, 0.1877], ["Si", "2a", 0.3053, 0.0175, 0.7191], ["F", "2a", 0.0842, 0.7999, 0.7123], ["F", "2a", 0.105, 0.263, 0.7017], ["F", "2a", 0.0969, 0.6333, 0.0365], ["F", "2a", 0.2646, 0.0054, 0.4958], ["F", "2a", 0.3514, 0.0349, 0.9439], ["F", "2a", 0.485, 0.281, 0.2628], ["F", "2a", 0.48, 0.7413, 0.2801]], "relaxed_in": "r²SCAN", "starting_structure": "a guess, made by putting other elements into another crystal's structure, and relaxing or resizing it with learned potentials"}, "ground_state": {"method": "r²SCAN", "program": "dft", "energy_above_hull_meV_per_atom": 10, "magnetic_order": "none"}, "notes_on_the_results": {"notes": ["The electrons are so heavy that they may hop rather than move in bands, which the calculation assumes.", "The bands have a gap of 8.57 eV, against a gap of 8.58 eV without spin–orbit coupling.", "Within 0.3 eV of their bottom, the conduction bands have minima at the zone-boundary point k = (0, 0, 0.5) (one valley) and at Γ (one valley, 0.09 eV higher). Here k is in the reciprocal axes of the conventional cell. Valleys with a barrier of under 15 meV between them count as one.", "The values without an axis are for grains of all orientations side by side. In so low a symmetry the axes are the conductivity's principal ones, which are found anew at each doping and temperature. It can conduct under 5% as well along the third as it does at best, so the coefficient there is of little use.", "The highest power factor is sought among the dopings of 10¹⁷ to 10²¹ per cm³ that give the coefficient the carriers' own sign, and leave the Fermi level within 0.5 eV of the gap. At 900 K it is still rising at one of those limits.", "The remaining notes are on the crystal's structure and ground state.", "The crystal lies 10 meV per atom above another structure of this formula, one built by analogy with a form of YPtF₇, in space group P2_1/c."]}, "run_times": {"this_property": ["r²SCAN+SOC single point with band energies, 2 runs (18 atoms, 48 k-points): 33 s (bands at 32 k-points) and 49 s (bands at 56 k-points) on 16 vCPUs (Intel Xeon).", "BoltzTraP2, band interpolation and Boltzmann transport (18 atoms, 44 bands, 56 irreducible k-points): 11 s on 4 vCPUs (AMD EPYC).", "BoltzTraP2, band interpolation and search for valleys (18 atoms, 44 bands, 56 irreducible k-points): 3 s on 4 vCPUs (AMD EPYC).", "Together these used 23 vCPU-minutes."]}}